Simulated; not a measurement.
{"formula": "Mn2Sc2O7", "space_group": "Fd-3m", "property": "magnetic ground state among collinear orders", "method": {"name": "r²SCAN+U (U = 1.7 eV on Mn)", "program": "dft", "known_error": "On oxides and halides with a U in our tests, it told rightly whether a magnet has a net moment or is an antiferromagnet in 158 of 184, missed measured ordered moments by 0.3 μB on average, and gave an order to 10 of 11 that really have none."}, "notes": ["The moments are spins alone, and a site's is that within a sphere whose radius is about 0.4 of its atom's shortest bond.", "In our tests on oxides, the gap in r²SCAN with a U missed measured ones by 0.5 eV on average, and was about as often too wide as too narrow."], "caution": "Some of these results are doubtful; see the notes after them.", "values": {"magnetic_order": "ferromagnetic", "kind_of_order_is_decided_in_this_method": true, "net_moment_μB_per_formula_unit": 6.0, "magnetisation_T": 0.63, "site_moments_μB": {"Mn": 2.64}, "list_of_orders": [{"order": "parallel spins", "energy_meV_per_magnetic_atom": 0}, {"order": "spins opposed in 1/4 of the Mn–Mn pairs at 3.39 Å and half at 5.87 Å", "energy_meV_per_magnetic_atom": 4.9}, {"order": "spins opposed in 1/3 of the Mn–Mn pairs at 3.39 Å and 2/3 at 5.87 Å", "energy_meV_per_magnetic_atom": 7.0}, {"order": "spins opposed in 2/3 of the Mn–Mn pairs at 3.39 Å and 1/3 at 5.87 Å", "energy_meV_per_magnetic_atom": 15.7}]}, "structure": {"origin_choice": 2, "cell": {"a": 9.59}, "sites": [["Mn", "16c", 0, 0, 0], ["Sc", "16d", 0.5, 0.5, 0.5], ["O", "8b", 0.375, 0.375, 0.375], ["O", "48f", 0.3351, 0.125, 0.125]], "relaxed_in": "r²SCAN+U (U = 1.7 eV on Mn)", "starting_structure": "a calculated one from the Materials Project"}, "ground_state": {"method": "r²SCAN+U", "program": "dft", "energy_above_hull_meV_per_atom": 0}, "notes_on_the_results": {"notes": ["By their coarse meshes of k-points, the list's energies can be several meV off.", "This is the lowest state found from six collinear starts. The list's distances and energies, per Mn, are from rougher runs with fewer k-points, on the structure relaxed from parallel spins. With the full k-points, and relaxed only where that promised a gain, the best other state lies 4.9 meV per Mn higher. The list leaves out further states, from +16.0 up."]}}